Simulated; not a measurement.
{"title": "The residual resistivity of CoSi2 (fluorite) with C between the sites (begun at the place that a DFT search chose), 5.8 for each 100 of all its sites", "composition, at.%": {"Co": 31.5, "Si": 63.0, "C": 5.5}, "the perfect crystal": "CoSi2 (fluorite), Fm-3m (225)", "series": ["The residual resistivity of CoSi2 (fluorite) with C between the sites (begun at the place that a DFT search chose)", "The residual resistivity of CoSi2 (fluorite) with defects, about 6 for each 100 of all the crystal's sites", "The residual resistivity of conductors with C between the sites, about 6 for each 100 of all the crystal's sites"], "method": "The Kubo–Greenwood formula, summed by our own script on the levels and velocities of plane-wave PAW DFT in VASP 6.6.1, in r²SCAN, PBEsol and LDA, all on structures that PBEsol relaxed at 520 eV on 2×2×2 k-points. Each method has one self-consistent run on each cell, on 8 other inequivalent k-points, at 400 eV, with a Gaussian smearing of 0.1 eV and the PBE PAW datasets C, Si and Co. These cells have no spin, since PBEsol, begun with parallel moments, had kept none over 0.15 μB by the end of its relaxation, though its iterations can lose weak ones. A periodic cell conducts perfectly by itself, so each one's conductivity, as a mean over directions, was summed with an added scattering rate η of 0.1 to 0.5 eV (a Lorentzian's half width), and fitted to 1/(ρ + aη) + cη. The result is the cells' mean ρ, and the extrapolation is our own. The atoms are at rest, so it leaves out phonons, as well as grain boundaries, surfaces, spin–orbit coupling and localisation beyond the cell.", "structures found by": "Three supercells of different shapes each had 69 Co and 138 Si sites. In each, 12 C atoms were put at random, but at least 2.45 Å apart, on images of one place. That place is the lowest that our other runs' first search by DFT found for a lone one, as the learned potential PET-MAD then relaxed it. The potential's own search chose another. Each cell was shaken and relaxed on PET-MAD, and PBEsol then relaxed its atoms and its cell. The disorder is frozen in, and wasn't annealed. We didn't calculate whether the crystal would hold so much, or would hold it in this form, so a real film may instead have other defects, clusters or a second phase.", "our tests": "We compared about 680 of our results with about 3 defects for each 100 sites, in PBEsol, with the dilute limit by another method and program, which they needn't match exactly. In hosts with ample carriers, about 530 defects with no spin gave a median of 0.99 times that limit, with four fifths between 0.78 and 1.22 times, and all between 0.3 and 2.5. Another 70 weak scatterers, whose limit is under 5 µΩ·cm, gave 0.8 to 2.3 times, and 34 that were run with spin 0.2 to 1.9. In semimetals and other hosts with few carriers, 46 gave 0.1 to 3.3 times. That leaves out the cases that we call unresolved and ten whose guests lay in another place, and no larger amount was compared. The functionals share these errors, so their spread is no bound on them.", "lab check": "This method narrowly passed its lab check on crystals. r²SCAN (or PBEsol, for three with moments) was off by a factor of 1.32 on average, where our limit for passing is 1.35, against the measured residual resistivities of 21 crystals with 2 to 26% of vacancies or solutes. It gave 0.6 to 1.3 times the measured value, but 3.5 times for one nitride whose perfect crystal is unstable. It put in the right order all ten pairs that differ only in amount, and whose measured values differ by over 20%. None had interstitials or exchanged atoms, and none was of NiAl, TiN, Ru, Mo, Rh or Ir.", "results": {"r²SCAN": {"the residual resistivity, in µΩ·cm": 57.8, "the same from each cell alone, µΩ·cm": [58.7, 57.8, 56.9], "the same from η of 0.2 to 0.6 eV, µΩ·cm": 61.4, "the same for the perfect crystal, which should give zero, µΩ·cm": 0.3, "states at the Fermi level, per eV and atom": 0.26, "the perfect crystal's states there": 0.31}, "PBEsol": {"the residual resistivity, in µΩ·cm": 57.3, "the same from each cell alone, µΩ·cm": [57.8, 57.4, 56.6], "the same from η of 0.2 to 0.6 eV, µΩ·cm": 60.9, "the same for the perfect crystal, which should give zero, µΩ·cm": 0.4, "states at the Fermi level, per eV and atom": 0.28, "the perfect crystal's states there": 0.34}, "LDA": {"the residual resistivity, in µΩ·cm": 56.8, "the same from each cell alone, µΩ·cm": [57.2, 57.1, 56.2], "the same from η of 0.2 to 0.6 eV, µΩ·cm": 60.5, "the same for the perfect crystal, which should give zero, µΩ·cm": 0.4, "states at the Fermi level, per eV and atom": 0.28, "the perfect crystal's states there": 0.34}}, "the methods' range, as % of their mean": 2, "the resistivity over the number of defects for each 100 of all the sites, µΩ·cm": {"r²SCAN": 10, "PBEsol": 9.9, "LDA": 9.8}, "each element's rough share of the states at the Fermi level within the atoms' spheres, in r²SCAN, %": {"Co": 75, "Si": 21, "C": 4}, "cells with as many guests that began elsewhere (each has its own random arrangements)": {"begun at the place that a learned potential chose": {"r²SCAN": {"their mean energy over these cells', eV for each guest": 0.23, "the residual resistivity, in µΩ·cm": 175}, "PBEsol": {"their mean energy over these cells', eV for each guest": 0.21, "the residual resistivity, in µΩ·cm": 165}, "LDA": {"their mean energy over these cells', eV for each guest": 0.24, "the residual resistivity, in µΩ·cm": 163}}, "begun near sites of Co, with those atoms pushed between the sites instead": {"r²SCAN": {"their mean energy over these cells', eV for each guest": 0.26, "the residual resistivity, in µΩ·cm": 232}, "PBEsol": {"their mean energy over these cells', eV for each guest": 0.13, "the residual resistivity, in µΩ·cm": 221}, "LDA": {"their mean energy over these cells', eV for each guest": 0.19, "the residual resistivity, in µΩ·cm": 219}}}, "the relaxed cells, in PBEsol": {"density, g/cm³": 4.96, "the perfect crystal's density, g/cm³": 5.09, "swelling over the perfect crystal with as many sites, % by volume (unsure by 0.5 points or more)": 4.5, "a guest's mean number of host atoms within 1.25 times its distance from the second nearest": {"Si": 2.1, "Co": 2.0}, "the largest principal strain of any cell against the perfect crystal, at equal volumes, % (unsure by up to 2 points)": 1.9, "rms move of the atoms from their sites, Å": 0.2, "shortest and typical distance from an atom of the first element to the nearest of the second, Å": {"C–C": [2.73, 3.88], "C–Co": [1.8, 1.83], "C–Si": [1.75, 1.78], "Co–Co": [3.57, 3.69], "Co–Si": [2.14, 2.25], "Si–Si": [2.33, 2.58]}}, "the first cell": {"vectors, Å": [[5.301, -8.271, 8.048], [-10.648, -8.27, -2.651], [7.995, -8.24, -10.729]], "atoms, Å": [["C", -1.29, -16.65, 1.44], ["C", -1.3, -8.19, -4.03], ["C", 3.93, -12.39, -8.02], ["C", -1.32, -19.28, -4.01], ["C", 1.14, -6.92, -2.93], ["C", 6.38, -16.43, -1.34], ["C", 4.03, -13.83, -1.31], ["C", -1.44, -10.72, 1.52], ["C", 1.38, -6.62, 2.98], ["C", 7.93, -17.8, -3.9], ["C", 8.17, -9.74, -9.24], ["C", 1.46, -16.59, -9.33], ["Si", 1.37, -14.8, -9.41], ["Si", 4.02, -12.41, -6.25], ["Si", 3.99, -12.36, -9.79], ["Si", 6.62, -9.63, -6.62], ["Si", 6.38, -9.63, -9.41], ["Si", -1.3, -15.15, -9.37], ["Si", 1.3, -17.92, -6.66], ["Si", 3.88, -15.22, -3.94], ["Si", 3.9, -15.11, -6.61], ["Si", 6.64, -12.27, -3.93], ["Si", 6.67, -12.35, -6.57], ["Si", -1.28, -17.86, -6.73], ["Si", -1.3, -17.94, -9.32], ["Si", 1.34, -15.06, -6.63], ["Si", 3.78, -17.94, -4.02], ["Si", 6.8, -14.71, -1.53], ["Si", 6.44, -15.07, -4.03], ["Si", 9.42, -12.78, -1.26], ["Si", 9.34, -12.48, -3.97], ["Si", 1.26, -17.92, -4.06], ["Si", 6.44, -18.24, -1.26], ["Si", 3.98, -6.92, -6.73], ["Si", 9.32, -15.28, -1.29], ["Si", 1.28, -20.75, -1.36], ["Si", 1.37, -20.76, -3.99], ["Si", 3.81, -18.15, -1.34], ["Si", -1.4, -12.48, -9.36], ["Si", 1.3, -9.79, -6.67], ["Si", -1.31, -15.12, -6.72], ["Si", 1.31, -12.36, -3.91], ["Si", 1.3, -12.45, -6.6], ["Si", 3.93, -9.56, -4.01], ["Si", 3.98, -9.67, -6.68], ["Si", -3.95, -15.17, -6.71], ["Si", -3.99, -15.22, -9.38], ["Si", -1.35, -12.45, -6.69], ["Si", 1.29, -15.14, -3.94], ["Si", 3.93, -12.01, -1.27], ["Si", 3.92, -12.22, -3.86], ["Si", 6.63, -9.48, -1.33], ["Si", 6.7, -9.58, -4.0], ["Si", -1.3, -15.03, -3.96], ["Si", 1.23, -18.0, -1.28], ["Si", 3.96, -15.19, 1.32], ["Si", 3.74, -15.59, -1.2], ["Si", 6.64, -12.3, 1.25], ["Si", 6.65, -12.19, -1.31], ["Si", -1.36, -17.91, -1.34], ["Si", -1.37, -17.5, -4.04], ["Si", 1.23, -15.23, -1.28], ["Si", 6.55, -15.21, 1.11], ["Si", -6.66, -12.6, -6.7], ["Si", 9.31, -12.47, 1.37], ["Si", -3.95, -9.75, -6.64], ["Si", -3.99, -12.53, -6.69], ["Si", -1.33, -9.98, -3.98], ["Si", -1.38, -9.83, -6.69], ["Si", 1.53, -6.6, -4.6], ["Si", -1.33, -12.51, -3.97], ["Si", 1.27, -9.59, -1.25], ["Si", 1.31, -9.65, -4.08], ["Si", 4.0, -6.86, -1.35], ["Si", 4.02, -6.95, -4.11], ["Si", -3.96, -12.48, -3.97], ["Si", -1.35, -15.11, -1.28], ["Si", 1.36, -12.38, 1.36], ["Si", 1.25, -12.26, -1.26], ["Si", 4.01, -9.54, 1.34], ["Si", 3.98, -9.46, -1.34], ["Si", -3.99, -15.12, -1.29], ["Si", -3.98, -15.13, -4.0], ["Si", -1.34, -12.41, -1.27], ["Si", 1.38, -15.11, 1.38], ["Si", 4.01, -12.21, 3.96], ["Si", 3.96, -12.2, 1.31], ["Si", 6.67, -9.65, 3.96], ["Si", 6.68, -9.57, 1.35], ["Si", -1.31, -14.89, 1.4], ["Si", 1.33, -4.07, -4.14], ["Si", -6.53, -9.71, -4.03], ["Si", -1.26, -18.41, 1.31], ["Si", -3.98, -6.82, -4.02], ["Si", -3.98, -9.78, -4.01], ["Si", -1.38, -6.71, -1.34], ["Si", -1.39, -6.43, -4.19], ["Si", 1.39, -4.09, -1.35], ["Si", -3.98, -12.48, -1.33], ["Si", -1.1, -9.03, 1.16], ["Si", -1.37, -9.64, -1.33], ["Si", 1.38, -6.75, 1.18], ["Si", 1.29, -6.85, -1.16], ["Si", -6.57, -12.42, -1.33], ["Si", -6.65, -12.52, -4.05], ["Si", -3.91, -9.65, -1.31], ["Si", -1.35, -12.52, 1.39], ["Si", 1.33, -9.62, 4.0], ["Si", 1.39, -9.5, 1.36], ["Si", 4.0, -6.92, 4.05], ["Si", 4.05, -6.87, 1.34], ["Si", -4.02, -12.49, 1.42], ["Si", -1.28, -15.13, 4.07], ["Si", -3.99, -4.11, -1.51], ["Si", 1.3, -12.27, 3.99], ["Si", 4.15, -9.68, 6.7], ["Si", 4.03, -9.6, 4.01], ["Si", -3.98, -15.26, 4.07], ["Si", -4.0, -15.16, 1.39], ["Si", -1.35, -12.42, 4.09], ["Si", -9.17, -9.67, -4.07], ["Si", -6.58, -6.89, -1.42], ["Si", -6.39, -9.74, -1.38], ["Si", 3.99, -15.06, -9.45], ["Si", -3.97, -6.8, -1.44], ["Si", -1.33, -4.1, 1.33], ["Si", -1.27, -4.08, -1.4], ["Si", -8.77, -9.47, -1.5], ["Si", -3.94, -9.62, 1.32], ["Si", 6.51, -15.06, -6.61], ["Si", -1.41, -6.62, 1.35], ["Si", 9.26, -12.42, -6.63], ["Si", 1.4, -4.04, 1.28], ["Si", 1.32, -18.36, -9.41], ["Si", 3.97, -20.68, -6.66], ["Si", 6.19, -18.07, -4.16], ["Si", -1.4, -9.5, 3.99], ["Si", 9.32, -15.17, -3.81], ["Si", 9.07, -15.39, -6.12], ["Si", 1.31, -20.77, -6.65], ["Si", -6.61, -12.57, 1.41], ["Si", 3.91, -17.92, -6.7], ["Si", 6.56, -20.67, -4.08], ["Si", 3.91, -9.69, -9.4], ["Si", 9.67, -18.05, -4.18], ["Si", 11.98, -15.24, -1.3], ["Si", 12.07, -15.24, -3.94], ["Si", 3.91, -20.75, -4.05], ["Si", -1.22, -15.14, -12.01], ["Si", 1.25, -12.4, -9.48], ["Co", 0.21, -16.51, -10.68], ["Co", 2.66, -13.69, -10.86], ["Co", 5.39, -11.02, -10.79], ["Co", 0.01, -19.38, -7.96], ["Co", 2.68, -16.45, -8.02], ["Co", 5.25, -13.67, -7.97], ["Co", 7.97, -11.05, -7.97], ["Co", 2.58, -19.33, -5.36], ["Co", 5.17, -16.51, -5.34], ["Co", 7.89, -13.77, -5.18], ["Co", 5.16, -19.37, -2.71], ["Co", 7.82, -16.5, -2.59], ["Co", 10.7, -13.89, -2.63], ["Co", -2.65, -13.87, -10.71], ["Co", -2.6, -16.53, -8.06], ["Co", 0.02, -13.73, -8.04], ["Co", 2.62, -11.1, -8.06], ["Co", 5.27, -8.33, -8.03], ["Co", 0.02, -16.45, -5.38], ["Co", 2.64, -13.74, -5.18], ["Co", 5.31, -10.94, -5.25], ["Co", -0.04, -19.33, -2.69], ["Co", 2.53, -16.64, -2.64], ["Co", 5.25, -13.64, -2.65], ["Co", 8.04, -10.93, -2.66], ["Co", 5.17, -16.72, 0.05], ["Co", 7.95, -13.77, 0.02], ["Co", -5.31, -13.85, -8.06], ["Co", -2.75, -11.14, -8.02], ["Co", -2.64, -13.82, -5.34], ["Co", -0.02, -11.12, -5.32], ["Co", 2.61, -8.3, -5.5], ["Co", -2.64, -16.44, -2.61], ["Co", 0.03, -13.75, -2.55], ["Co", 2.58, -10.87, -2.61], ["Co", 5.32, -8.2, -2.72], ["Co", -0.02, -16.57, 0.11], ["Co", 2.66, -13.73, -0.03], ["Co", 5.33, -10.86, -0.02], ["Co", 5.26, -13.66, 2.48], ["Co", 7.99, -11.07, 2.6], ["Co", -5.28, -11.2, -5.34], ["Co", -2.66, -8.31, -5.33], ["Co", -5.32, -13.82, -2.67], ["Co", -2.66, -11.1, -2.61], ["Co", -0.08, -8.28, -2.65], ["Co", 2.57, -5.6, -2.75], ["Co", -2.66, -13.77, 0.06], ["Co", -0.08, -10.93, 0.16], ["Co", 2.65, -8.18, 0.02], ["Co", -2.6, -16.55, 2.71], ["Co", 0.03, -13.71, 2.72], ["Co", 2.63, -10.9, 2.66], ["Co", 5.35, -8.23, 2.7], ["Co", 5.4, -11.01, 5.33], ["Co", -7.83, -11.05, -2.72], ["Co", -5.22, -8.29, -2.72], ["Co", -2.64, -5.36, -2.76], ["Co", -5.21, -11.11, 0.04], ["Co", -2.68, -8.12, -0.05], ["Co", 0.01, -5.41, 0.0], ["Co", -5.31, -13.87, 2.78], ["Co", -2.72, -11.04, 2.77], ["Co", 0.02, -8.01, 2.75], ["Co", 2.7, -5.43, 2.65], ["Co", -2.68, -13.84, 5.35], ["Co", -0.08, -10.9, 5.37], ["Co", 2.75, -8.3, 5.44], ["Co", -10.54, -8.41, -2.53]]}, "run_times": ["relaxations with the learned potential PET-MAD, and not DFT, 5 runs (55 to 219 atoms): 25 to 253 s each on 4 vCPUs (AMD EPYC).", "PBEsol test for moments, in VASP, 4 runs (207 to 219 atoms): 1,493 to 2,251 s each on 32 vCPUs (AMD EPYC).", "PBEsol relaxation, in VASP, 9 runs (207 to 219 atoms): 954 to 8,664 s each on 32 vCPUs (AMD EPYC, Intel Xeon).", "r²SCAN single point with optical matrix elements, in VASP, 6 runs (207 to 219 atoms): 1,421 to 11,686 s each on 32 vCPUs (AMD EPYC, Intel Xeon).", "PBEsol single point with optical matrix elements, in VASP, 6 runs (207 to 219 atoms): 939 to 2,931 s each on 32 vCPUs (AMD EPYC, Intel Xeon).", "LDA single point with optical matrix elements, in VASP, 6 runs (207 to 219 atoms): 1,078 to 3,088 s each on 32 vCPUs (AMD EPYC, Intel Xeon)."]}